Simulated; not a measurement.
{"material": "amorphous Ta₂O₅", "defect": "Na in place of Ta", "method": "These results are calculated by density functional theory, in the hybrid HSE06 unless a key names another functional. The film is modelled by 6 periodic cells, with no surface, which were chosen from 8 for a low energy and a wide gap. First the learned potential PET-MAD-S 1.6 quenched them from the melt at about 70 K/ps, with springs to keep hot anions from pairing. r²SCAN then aged each by keeping whichever of over 100 local disturbances lowered it, and r²SCAN+rVV10 relaxed it to zero stress. Plain r²SCAN then relaxed its atoms once more. Each site is a random Ta atom of a cell. The film only relaxes about the defect, and isn't melted or annealed with it, so an impurity that was there during growth may be bonded otherwise. Our plane-wave PAW DFT code relaxed each charge at fixed volume and spin, first in r²SCAN (500 eV) from distorted starts and from the neighbouring charges' structures, and then in HSE06 (450 eV) from the best of those, at Γ. Spin–orbit coupling and zero-point motion are left out. Charged cells have Kumagai and Oba's correction, and vertical levels that of Gake et al., both in our own code, with the film's dielectric constants from perturbation theory in r²SCAN, at Γ in one to three of its cells.", "known_error": "In our tests, mostly on vacancies, H and main-group guests in oxides and nitrides, a site's thermodynamic level in HSE06 moved by 0.05 eV in VASP at the same structures (root mean square), by 0.2 in a cell four times as large, and by 0.2 with 60% more starts, which moved a mean of six sites by 0.1. Most hardly moved, and a few by 1 eV or more. Those starts moved HSE06's vertical levels by 0.4 eV, and formation energies in both HSE06 and r²SCAN by 0.2, apart from two sites in Si₃N₄. Where we compared them, HSE06's gaps of such cells lay from about 1.5 eV under measured ones (SiO₂ and AlN) to about 1 over (Nb₂O₅), so whether a level near an edge is in a real film's gap isn't settled.", "check_against_measurements": "In HSE06, eleven vertical levels in amorphous oxides were 0.9 eV from measured absorption, photoemission and detrapping energies (root mean square), which misses our bar of 0.6, though an absorption also has the attraction that these leave out. The error in a change was 1.2 eV, against 2.1 for predicting none. HSE06's thermodynamic levels in two silicate glasses failed against redox potentials in melts: under 80% of pairs were in order, and changes were worse than predicting none. A melt compensates each charge and these cells don't, and the errors follow the defect's charge, by about 1 eV for each unit.", "definitions": "A level is the Fermi level at which two relaxed charges are equal in energy, whatever barrier lies between them. A vertical level keeps the atoms of its first charge, and has no attraction between electron and hole. Each method's edges are its own highest filled and lowest empty levels of the same cell with nothing added. They can be tail states, and they and the film's own traps can lie on the miscoordinated atoms that a fast quench leaves. U is the level at which a charge gains an electron less that at which it loses one. It is given only at sites where every carrier is on or beside the defect, and the spin on the Na changes in both steps with no bond between anions made or broken, so its mean needn't be the difference of the mean levels. A carrier counts as spread if under about half of it lies in a sphere of 15 atoms' volume. So small a cell can't hold a shallow, hydrogen-like state. A state with no unpaired electron is spin-restricted. Each method has its own state of each charge, which is the lowest that it found, except that one with a spread carrier has to be 0.7 eV lower to count, and one with a carrier trapped elsewhere 0.5 eV. Charges that weren't tried can be lower, as the film itself can trap further carriers. A bond is any contact within 0.45 Å of the covalent radii's sum that no third atom bridges at over 80°. Formation energies have the Fermi level at the method's own valence edge, and exchange atoms with bcc Na and bcc Ta. They leave out what the glass itself gained, where undoing the defect shows a gain. If the Na held all the change, its formal valence would be the charge plus 5.", "charges_tried": ["−2", "−3", "−4"], "sites": 6, "levels": [{"charges": "−2/−3", "above_valence_edge_in_hse06_ev": {"mean": 2.53, "standard_deviation": 0.31, "sites": 6}, "below_conduction_edge_in_hse06_ev": {"mean": 2.35, "standard_deviation": 0.31, "sites": 6}, "above_valence_edge_by_site_in_hse06_ev": [3.1, 2.35, 2.28, 2.55, 2.31, 2.62], "above_valence_edge_in_r2scan_ev": {"mean": 1.55, "standard_deviation": 0.32, "sites": 6}, "notes_on_hse06": ["At all 6 sites the spin changes on the atoms beside the Na, and hardly on the Na itself."]}, {"charges": "−3/−4", "above_valence_edge_in_hse06_ev": {"mean": 1.73, "standard_deviation": 0.26, "sites": 6}, "below_conduction_edge_in_hse06_ev": {"mean": 3.15, "standard_deviation": 0.2, "sites": 6}, "above_valence_edge_by_site_in_hse06_ev": [1.83, 1.42, 1.67, 2.17, 1.79, 1.52], "above_valence_edge_in_r2scan_ev": {"mean": 0.98, "standard_deviation": 0.24, "sites": 6}, "notes_on_hse06": ["At all 6 sites the spin changes on the atoms beside the Na, and hardly on the Na itself."]}, {"charges": "−2/−4", "above_valence_edge_in_hse06_ev": {"mean": 2.13, "standard_deviation": 0.23, "sites": 6}, "below_conduction_edge_in_hse06_ev": {"mean": 2.75, "standard_deviation": 0.2, "sites": 6}, "above_valence_edge_by_site_in_hse06_ev": [2.46, 1.89, 1.98, 2.36, 2.05, 2.07], "above_valence_edge_in_r2scan_ev": {"mean": 1.27, "standard_deviation": 0.23, "sites": 6}}], "vertical_levels": [{"from_charge": "−3", "to_charge": "−4", "above_valence_edge_in_hse06_ev": {"mean": 3.77, "standard_deviation": 0.26, "sites": 6}, "below_conduction_edge_in_hse06_ev": {"mean": 1.12, "standard_deviation": 0.19, "sites": 6}, "above_valence_edge_by_site_in_hse06_ev": [3.84, 3.61, 3.71, 4.25, 3.59, 3.59]}], "states_in_hse06": [{"charge": "−2", "sites_by_where_its_carriers_lie": {"on or beside the defect": 6}, "sites_where_it_is_the_lowest_of_the_charges_tried_somewhere_in_the_gap": 6, "sites_by_unpaired_electrons": {"0": 6}, "sites_with_a_new_bond_between_anions": {"O–O": 6}, "bonds_of_the_added_Na": {"O": {"mean_number": 6.0, "mean_length_angstrom": 2.38}}, "formation_energy_in_r2scan_ev": {"mean": 11.5, "standard_deviation": 0.44, "sites": 6}}, {"charge": "−3", "sites_by_where_its_carriers_lie": {"on or beside the defect": 6}, "sites_where_it_is_the_lowest_of_the_charges_tried_somewhere_in_the_gap": 0, "sites_by_unpaired_electrons": {"1": 6}, "sites_by_element_with_most_spin": {"O": 6}, "spin_on_the_added_Na_where_the_state_has_unpaired_electrons": {"mean": 0.0, "standard_deviation": 0.0, "sites": 6}, "bonds_of_the_added_Na": {"O": {"mean_number": 5.2, "mean_length_angstrom": 2.32}}, "formation_energy_in_r2scan_ev": {"mean": 13.05, "standard_deviation": 0.35, "sites": 6}}, {"charge": "−4", "sites_where_it_is_the_lowest_of_the_charges_tried_somewhere_in_the_gap": 6, "sites_by_unpaired_electrons": {"0": 6}, "bonds_of_the_added_Na": {"O": {"mean_number": 5.7, "mean_length_angstrom": 2.35}}, "formation_energy_in_r2scan_ev": {"mean": 14.03, "standard_deviation": 0.53, "sites": 6}}], "film": {"cells": 6, "atoms_in_a_cell": {"O": 75, "Ta": 30}, "atoms_of_all_its_cells_by_number_of_bonds_in_r2scan": {"O": {"2": 305, "3": 144, "4": 1}, "Ta": {"4": 2, "5": 50, "6": 109, "7": 18, "8": 1}}, "density_in_r2scan_rvv10_g_per_cm3": 7.66, "static_dielectric_constant_in_r2scan": 22.49, "electronic_dielectric_constant_in_r2scan": 4.44, "gap_in_hse06_ev": 4.88, "gap_in_r2scan_ev": 3.78, "cells_found_to_trap_one_hole_stably_with_nothing_added_in_hse06": "6 of 6", "level_of_that_hole_above_valence_edge_in_hse06_ev": {"mean": 1.01, "standard_deviation": 0.08, "sites": 6}, "cells_found_to_trap_one_electron_stably_with_nothing_added_in_hse06": "6 of 6", "level_of_that_electron_above_valence_edge_in_hse06_ev": {"mean": 4.6, "standard_deviation": 0.14, "sites": 6}}, "run_times": ["a batch of r²SCAN relaxations in our DFT code, 112 runs (105 atoms): 13 to 628 s each on 16 vCPUs (AMD EPYC, Intel Xeon).", "a batch of HSE06 relaxations in our DFT code, 44 runs (105 atoms): 47 to 1,191 s each on 16 vCPUs (AMD EPYC).", "a batch of HSE06 single points in our DFT code, 6 runs (105 atoms): 36 to 187 s each on 16 vCPUs (AMD EPYC)."]}